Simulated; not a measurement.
{"formula": "La2Pt4B", "space_group": "P2_1/m", "property": "relaxed structure and formation energy", "method": {"name": "r²SCAN", "program": "our DFT code", "known_error": "On alloys and other crystals with few anions or none in our tests, it missed measured formation enthalpies by 0.05 eV per atom and volumes by 1.5% on average. Its competing phases and elements may have used any of our builds. Put on one zero, their energies agreed within 0.13 meV per atom in nine of ten, but about one magnetic run in fifty ended in another state."}, "notes": ["A learned potential took the relaxation's first steps, and DFT finished it. No distortion of lower symmetry was looked for, except any that an order of spins or orbitals brings, so the crystal may be unstable against one.", "The values with spin–orbit coupling rest on a further run, with no atom moved. All the others leave it out. In our tests on six compounds, our DFT code and VASP differed by 0.01 eV per atom on average in the coupling's effect on the formation energy.", "The hull is built from a list of measured and predicted phases of these elements, in the same method. Most of those were relaxed by a learned potential and then loosely by DFT, which in a few left the potential's cell as it was.", "In our tests the cohesive energies of 22 transition metals missed by 0.4 eV per atom on average, and a compound carries its elements' errors in proportion.", "The states at the Fermi level are averaged over about 0.1 eV.", "A label such as La1 counts that element's sites, in the structure's order.", "The formation energy is relative to double hcp La, fcc Pt and α-rhombohedral B.", "Our list of phases has no other structure of this formula, so none was compared."], "caution": "Some of these results are doubtful; see the notes after them.", "values": {"formation_energy_eV_per_atom": -1.059, "energy_above_hull_meV_per_atom": 16, "cohesive_energy_eV_per_atom": 6.31, "band_gap_eV": 0.0, "states_at_fermi_level_per_eV_per_atom": 0.34, "unenhanced_sommerfeld_coefficient_mJ_per_K2_per_mol_of_atoms": 0.8, "density_g_per_cm3": 12.5, "volume_Å3_per_atom": 20.29, "magnetic_order": "none", "formation_energy_with_spin_orbit_eV_per_atom": -1.022, "band_gap_with_spin_orbit_eV": 0.0, "states_at_fermi_level_with_spin_orbit_per_eV_per_atom": 0.36, "dimensions_of_bonding": 3, "is_polar": false, "nearest_neighbours_Å": {"Pt–B": 2.04, "La–B": 2.85, "La–Pt": 3.05}, "neighbours": {"La1": "11 Pt at 3.10 to 3.53 Å and 1 B at 3.45 Å [2 more B at 3.95 Å]", "La2": "1 B at 2.85 Å and 9 Pt at 3.05 to 3.25 Å [1 more B at 3.29 Å]", "Pt1": "1 B at 2.04 Å, 2 Pt at 2.76 Å and 5 La at 3.05 to 3.16 Å", "Pt2": "1 B at 2.06 Å, 4 Pt (2 at 2.76 and 2 at 3.01 Å) and 5 La at 3.11 to 3.22 Å", "Pt3": "1 B at 2.08 Å, 5 Pt at 2.72 to 3.17 Å and 5 La at 3.13 to 3.53 Å [1 more Pt at 3.53 Å]", "B": "4 Pt (1 at 2.04, 1 at 2.06 and 2 at 2.08 Å) and 1 La at 2.85 Å [distorted BPt₄La trigonal bipyramid]"}, "lowest_mixture_of_other_formulas": [{"formula": "LaPt2B", "space_group": "P6_222", "share_of_atoms": 0.571, "formation_energy_eV_per_atom": -1.006, "structure_is_from": "the Materials Project"}, {"formula": "La7Pt16", "space_group": "I-42m", "share_of_atoms": 0.329, "formation_energy_eV_per_atom": -1.148, "structure_is_by_analogy": true}, {"formula": "La3Pt4", "space_group": "R-3", "share_of_atoms": 0.1, "formation_energy_eV_per_atom": -1.23, "structure_is_from": "the Materials Project"}], "energy_above_that_mixture_meV_per_atom": 16}, "structure": {"cell": {"a": 5.82, "b": 6.247, "c": 8.299, "beta": 109.65}, "sites": [["La", "2e", 0.2395, 0.25, 0.0863], ["La", "2e", 0.7544, 0.25, 0.5791], ["Pt", "2e", 0.1829, 0.25, 0.445], ["Pt", "2e", 0.6539, 0.25, 0.9241], ["Pt", "4f", 0.2161, 0.5323, 0.7691], ["B", "2e", 0.3539, 0.25, 0.7043]], "relaxed_in": "r²SCAN", "before_relaxation": {"source": "a calculated one from the Alexandria database", "space_group": "P2_1/m", "cell": {"a": 5.799, "b": 6.315, "c": 8.329, "beta": 109.04}, "sites": [["La", "2e", 0.2424, 0.25, 0.0858], ["La", "2e", 0.7551, 0.25, 0.5792], ["Pt", "2e", 0.1859, 0.25, 0.4474], ["Pt", "2e", 0.6564, 0.25, 0.9246], ["Pt", "4f", 0.2134, 0.5328, 0.7684], ["B", "2e", 0.3525, 0.25, 0.7075]]}}, "notes_on_the_results": {"notes": ["In a separate calculation of its elastic constants at 0 K, a strain lowered the structure's energy, so it came out mechanically unstable. These values are for it undistorted.", "The relaxed crystal is itself among the listed phases, one from Alexandria.", "No lower state came from starting with parallel or opposed spins."]}, "run_times": {"relaxation_and_ground_state": ["The learned potential PET-MAD, first guess at the structure, which DFT may not use (14 atoms): 14 s on 4 vCPUs (Intel Xeon).", "Our DFT code, r²SCAN single point, 13 runs: from 11 s (14 atoms, 120 k-points, light settings) to 1.9 min (28 atoms, 72 k-points, spin-polarised, light settings) on 4 vCPUs, summing to 9.7 min.", "Our DFT code, r²SCAN relaxation (14 atoms, 150 k-points, 6 steps): 47 s on 4 vCPUs (AMD EPYC 9R45).", "Our DFT code, r²SCAN single point with band energies (14 atoms, 160 k-points, bands at 256 k-points): 2.6 min on 4 vCPUs (Intel Xeon Platinum 8259CL).", "Our DFT code, r²SCAN single point with density of states (14 atoms, 80 k-points, 640-point k-mesh for the density of states): 30 s on 4 vCPUs (Intel Xeon 6975P-C).", "Our DFT code, r²SCAN+SOC single point with density of states (14 atoms, 80 k-points, 640-point k-mesh for the density of states): 46 s on 16 vCPUs (AMD EPYC).", "Together these used 67 vCPU-minutes."]}}